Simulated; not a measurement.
{"step": "AlH(N(CH3)2)2* → AlH(N(CH3)2)* + N(CH3)2*", "face": "D0₂₃-ZrAl₃(110)", "about": "Part of a network of reactions for the thermal atomic layer deposition of ZrAl3 on itself. The slab was cut from the crystal at rev-vdW-DF2's lattice (a = 4.007, c = 17.296 Å), and is 8.6 Å thick, with its lowest 57% of atoms held and Al outermost. In rev-vdW-DF2 it had the lowest surface energy of 26 endings of 5 low-index faces that aren't polar, each in its smallest cell, at chemical potentials midway between those of the film's equilibria with its two neighbouring solids. In rev-vdW-DF2's tests of this slab with Cl, CO and an adatom, a finer k-mesh than the energies' moved an energy of adsorption by up to 0.03 eV (1.9%), a wider cell (where the site was the same) by 0.01 eV (0.7%), and more held layers by 0.05 eV (3.6%), where the percentages are of those energies' mean size. The film is taken to be this form of the crystal, though it may grow in another, or be amorphous.", "method": "Plane-wave PAW DFT in our DFT code. rev-vdW-DF2 made the structures and vibrations, from starts that learned potentials proposed, and r²SCAN+rVV10, optB88-vdW and RPBE are single points on those structures. optB88-vdW is close kin to rev-vdW-DF2, so their agreement shows little, and RPBE has no dispersion, so it binds large fragments too weakly. A star marks what is adsorbed. Each fragment is alone in its cell on a clean face, where a film that grows is crowded and rough. Energies are electronic, with no zero-point energy unless they say so. The slab is Al66Zr18, with its lowest 48 atoms held, in a cell of 1.47 nm² by 25 Å, with a dipole correction. Its k-mesh is 2×2 shifted for structures and 3×3 shifted for energies, which are extrapolated from a Gaussian smearing of 0.2 eV. Each energy had a search for lower electronic states. rev-vdW-DF2's also tested for a magnet, and the other methods have spin only where it found one. Wavenumbers are with the slab held still, so by the reduced mass the stretch of a bond to one of its atoms is too low, by up to about half where that atom is much the lighter. Reactants and products are each at their lowest found, and apart, from runs that aren't among those timed here. Free molecules and solids were relaxed in rev-vdW-DF2 too, in cells and meshes of their own, and each method has one cutoff for them and the slab. Atoms count as bonded within 1.22 times the sum of their covalent radii plus 0.1 Å, and hollows of different stacking aren't told apart.", "search": "The learned potential PET-MAD began 18 scans and 40 guesses with the bonds half made, and refined the lowest, which it also tried at 24 other places. Another learned potential climbed from 32 copies of the lowest tops. DFT tried 4 of the lowest paths, and a lower one may exist. Moves between sites and conformers are taken to be faster than the step. One calculator jumped between all these structures, which is the likely cause of any warning on its trajectory's energy.", "known_errors": ["Against 15 barriers of small molecules on Ru, Rh, Ir and NiAl, derived from measurements (three are those of functionals that match molecular beams, one of them RPBE), the mean absolute error was 0.41 eV (46% of the mean size) in rev-vdW-DF2, 0.50 (55%) in r²SCAN+rVV10, 0.35 (39%) in optB88-vdW and 0.16 (18%) in RPBE. On average rev-vdW-DF2 put the 7 from the gas 0.56 eV (77%) too low, the 5 splittings on the surface 0.29 eV (31%) too low and the 3 recombinations 0.28 eV (22%) too high. In rev-vdW-DF2, 29 differences between them of over 0.2 eV (0.87 on average) were 58% off, and 86% had the right sign. So rev-vdW-DF2 missed our pass mark (0.2 eV and 25%, with differences under 50% off and 85% right in sign). RPBE met it. Trends between faces are barely tested. No measured case had a halogen, a precursor or a large ligand, or was on Mo or a silicide.", "In all 26 whole reactions that were checked against tabulated enthalpies (of metal halides, carbonyls and RuO₄), all four methods put the way from the gaseous precursor to the film too far uphill, by a mean 1.6 to 1.9 eV a molecule (47% to 57% of the mean size). Their spread doesn't show this error, and how it's shared among the steps is unknown.", "A random 162 steps were searched again on PET-MAD alone, about three times as hard and from another seed. In rev-vdW-DF2 its top was over 0.1 eV lower (about 14% of a typical barrier) in 24, and that much higher in 11. Only 10 of the lower ones were converged saddles that lead to the products, and those were at most 0.5 eV lower.", "As a test of the program alone, VASP made r²SCAN+rVV10 single points on the same structures for 1099 steps of smaller fragments without spin. Its barriers differed from our DFT code's by a mean 0.004 eV (0.6% of their mean size), and by at most 0.03."], "outcome": "The top is a saddle that was converged on DFT's forces, with a negative curvature along its mode. DFT relaxations from its two sides gave the structures before and after it. Those could stop at 0.05 eV/Å, so either may be a shelf and no true minimum.", "top_above_the_reactants_eV": {"rev-vdW-DF2": 0.88, "r²SCAN+rVV10": 0.99, "optB88-vdW": 0.89, "RPBE": 0.79, "range": "0.20 eV, 23% of their mean size (0.11 eV without RPBE)"}, "top_above_the_free_molecule_eV": {"rev-vdW-DF2": -2.17, "r²SCAN+rVV10": -2.31, "optB88-vdW": -2.13, "RPBE": -0.97, "range": "1.34 eV, 71% of their mean size (0.18 eV without RPBE)", "signs": "agree"}, "reaction_energy_eV": {"rev-vdW-DF2": -0.09, "r²SCAN+rVV10": -0.04, "optB88-vdW": -0.06, "RPBE": -0.1, "range": "0.06 eV, of values near zero (0.05 eV without RPBE)", "signs": "agree"}, "rates": {"about": "By transition-state theory, at kT/h over the highest in free energy of the top and the two sides, with no tunnelling, diffusion or count of equivalent paths. Where two fragments meet, a constant is per site, and is to be multiplied by both coverages. The adsorbate's atoms vibrate harmonically on a rigid slab, with imaginary modes and those under 50 cm⁻¹ raised to that, which understates the entropy of what is loosely bound.", "°C": [200, 300, 400], "forward": {"rev-vdW-DF2_zero_point_change_to_the_top_eV": -0.08, "rev-vdW-DF2_prefactor_over_the_top_at_300_°C_per_s": "3.7e+13", "log10_rate_constant_per_s": {"rev-vdW-DF2": [4.9, 6.5, 7.6], "r²SCAN+rVV10": [3.8, 5.6, 6.8], "optB88-vdW": [4.8, 6.4, 7.5], "RPBE": [5.9, 7.3, 8.3], "range": [2.1, 1.7, 1.5], "range_without_RPBE": [1.1, 0.9, 0.8]}}, "backward": {"rev-vdW-DF2_zero_point_change_to_the_top_eV": -0.04, "rev-vdW-DF2_prefactor_over_the_top_at_300_°C_per_s": "9.8e+12", "log10_rate_constant_per_s": {"rev-vdW-DF2": [3.1, 4.8, 6.1], "r²SCAN+rVV10": [2.5, 4.3, 5.6], "optB88-vdW": [3.2, 4.9, 6.1], "RPBE": [3.9, 5.5, 6.6], "range": [1.4, 1.2, 1.0], "range_without_RPBE": [0.7, 0.6, 0.5]}}, "from_the_gas": {"about": "Of an ideal gas that is trapped at every collision, and then either leaves or takes this step, on 15 sites a nm².", "collisions_per_site_and_s_at_10_Pa": [7500.0, 6800.0, 6300.0], "log10_chance_per_collision": {"rev-vdW-DF2": [0.0, 0.0, 0.0], "r²SCAN+rVV10": [0.0, 0.0, 0.0], "optB88-vdW": [0.0, 0.0, 0.0], "RPBE": [0.0, 0.0, 0.0], "range": [0.0, 0.0, 0.0], "range_without_RPBE": [0.0, 0.0, 0.0]}}}, "in_rev-vdW-DF2": {"apart": {"AlH(N(CH3)2)2*": "Al to 3 Al and 1 Zr; N to 1 Al (×2); H to 1 Al", "AlH(N(CH3)2)*": "Al to 4 Al and 1 Zr; N to 1 Al", "N(CH3)2*": "N to 2 Al"}, "along_the_path": {"before": {"eV_against_the_top_on_the_structures_mesh": -0.88, "parting_Al1–N6_Å": 1.97, "bonded": "Al to 3 Al and 1 Zr; N to 1 Al (×2); H to 1 Al"}, "top": {"eV_against_the_top_on_the_structures_mesh": 0.0, "parting_Al1–N6_Å": 3.14, "bonded": "Al to 3 Al and 1 Zr; N to 1 Al (×2); H to 1 Al"}, "after": {"eV_against_the_top_on_the_structures_mesh": -0.72, "parting_Al1–N6_Å": 4.07, "bonded": "Al to 3 Al and 1 Zr; N to 2 Al; N to 1 Al; H to 1 Al"}}, "at_the_top": {"bonds_to_the_slab_Å": {"Al1–Al(s)": [2.62, 2.74, 2.95], "Al1–Zr(s)": [2.68], "N6–Al(s)": [1.87], "N15–Al(s)": [2.12], "H20–Al(s)": [1.88]}, "own_bonds_Å": {"C2–N6": 1.45, "N6–C7": 1.46, "Al1–N15": 1.94, "C11–N15": 1.48, "N15–C16": 1.48, "Al1–H20": 1.76}, "bader_charge_e": -1.55, "bader_charges_e": {"Al1": 0.95, "C2": 0.33, "N6": -1.37, "C7": 0.34, "C11": 0.29, "N15": -1.5, "C16": 0.3}, "work_function_eV": {"clean": 4.21, "with_it": 3.61}, "d_band_centre_of_the_bonded_atoms_when_clean_eV": 1.24, "largest_move_of_a_slab_atom_Å": 0.21, "wavenumbers_cm-1": "123i 69 79 81 105 114 121 178 201 215 225 229 242 253 261 278 280 340 399 485 525 578 837 886 940 1019 1042 1069 1074 1095 1112 1133 1143 1205 1226 1266 1384 1385 1406 1409 1410 1416 1424 1434 1438 1439 1453 1460 2822 2847 2857 2880 2894 2897 2951 2956 2958 2962 2985 2989", "structure_Å": "Al1 0.00 0.00 1.10; C2 1.51 2.63 2.62; H3 1.32 1.95 3.48; H4 2.05 3.52 3.03; H5 2.20 2.13 1.92; N6 0.28 3.01 1.95; C7 -0.63 3.70 2.85; H8 -1.56 3.97 2.33; H9 -0.17 4.63 3.25; H10 -0.89 3.07 3.72; C11 -0.47 -2.43 2.60; H12 -1.41 -2.40 2.04; H13 -0.17 -3.49 2.72; H14 -0.65 -2.00 3.61; N15 0.58 -1.67 1.89; C16 1.83 -1.70 2.69; H17 1.66 -1.27 3.69; H18 2.19 -2.73 2.80; H19 2.62 -1.12 2.19; H20 -1.56 0.42 1.79; Zr(s) 0.34 0.41 -1.52; Al(s) -0.16 2.79 0.15; Al(s) -2.27 0.87 0.11; Al(s) 0.92 -2.27 -0.11"}}, "notes": ["No barrier was sought between the gas and its adsorbed state."], "run_times": ["a search for a fragment's poses with the learned potential PET-MAD (104 atoms): 806 s on 16 vCPUs (AMD EPYC).", "a search for a step's saddles with the learned potential PET-MAD (104 atoms): 1,630 s on 16 vCPUs (AMD EPYC).", "rev-vdW-DF2 search for a saddle and its ends in our DFT code, with the learned potential PET-MAD choosing the steps, 2 runs (104 atoms): 327 to 520 s each on 16 vCPUs (AMD EPYC).", "rev-vdW-DF2 relaxation of a slab in our DFT code (84 atoms): 34 s on 16 vCPUs (Intel Xeon).", "rev-vdW-DF2 single point on a slab in our DFT code, with a search for lower electronic states, 3 runs (84 to 104 atoms): 63 to 272 s each on 16 vCPUs (AMD EPYC, Intel Xeon).", "r²SCAN+rVV10 single point on a slab in our DFT code, with a search for lower electronic states, 2 runs (84 to 104 atoms): 99 to 182 s each on 16 vCPUs (AMD EPYC, Intel Xeon).", "optB88-vdW single point on a slab in our DFT code, with a search for lower electronic states, 2 runs (84 to 104 atoms): 52 to 56 s each on 16 vCPUs (AMD EPYC).", "RPBE single point on a slab in our DFT code, with a search for lower electronic states, 2 runs (84 to 104 atoms): 31 to 43 s each on 16 vCPUs (AMD EPYC, Intel Xeon).", "searches for saddles and their ends with a learned potential, and not DFT (104 atoms): 39 s on one shared H100.", "rev-vdW-DF2 force constants of an adsorbate by finite differences in our DFT code, 4 runs (104 atoms): 333 to 931 s each on 16 vCPUs (AMD EPYC, Intel Xeon)."]}